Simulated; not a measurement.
{"formula": "EuNiGe", "space_group": "P2_1/c", "property": "magnetic moments under pressure", "method": {"name": "r²SCAN, from cells of slightly less and more volume with the shape and atoms relaxed, at 0 K", "program": "dft", "known_error": "In our tests of r²SCAN on three strongly magnetic metals, the net moment's fall with pressure was within 12% of the measured one in two of them, but three times too small in YFe₂, and in 29 crystals whose d ln m/d ln V was 1 or more, another meta-GGA found no magnetic order in half, and typically differed by a factor of two in the rest."}, "notes": ["The remaining notes are on the crystal's structure and ground state.", "r²SCAN puts Eu's filled 4f levels too high, which narrows the gap of a compound of divalent Eu or closes it, and its volume can be 5% too small. It also binds trivalent Eu too weakly, by about 0.6 eV for each Eu atom beyond its usual error, in our test against measurement.", "r²SCAN can choose the wrong magnetic order in a metal."], "values": {"log_moment_slope_with_log_volume": 0.01, "hydrostatic_bulk_modulus_GPa": 60.6}, "structure": {"cell": {"a": 6.101, "b": 6.156, "c": 7.513, "beta": 120.46}, "sites": [["Eu", "4e", 0.1975, 0.1394, 0.394], ["Ni", "4e", 0.3868, 0.5952, 0.3262], ["Ge", "4e", 0.2752, 0.6455, 0.5765]], "relaxed_in": "r²SCAN", "starting_structure": "a calculated one from the Materials Project"}, "ground_state": {"method": "r²SCAN", "program": "dft", "energy_above_hull_meV_per_atom": 0, "magnetic_order": "ferromagnetic"}, "notes_on_the_results": {"notes": ["With 2% less and more volume (steps of 0.02 in ln V), and the shape and atoms relaxed, in the same magnetic order, the pressure changes by +1.26 and −1.16 GPa, which is a bulk modulus of 60.6 GPa. Each 1% of volume changes a by 0.40%, b by 0.36% and c by 0.21%, and the angles too.", "The integral of the spin density's size, which is 2.38 μB per atom, changes by −0.02% when squeezed and by +0.03% when stretched, so d ln m/d ln V is 0.01. The net moment changes by −0.001 and +0.001 μB per formula unit."]}, "run_times": {"this_property": ["r²SCAN relaxation in a fixed cell, 9 runs (12 atoms, 336 k-points, spin-polarised): from 41 s (1 step) to 1.7 min (4 steps) on 16 vCPUs (AMD EPYC), summing to 12 min."]}}